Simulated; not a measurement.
{"formula": "YAm4O9", "space_group": "Imm2", "property": "relaxed structure and formation energy", "method": {"name": "r²SCAN", "program": "dft", "known_error": "On compounds of Pa to Cm in our tests, with or without rVV10, it missed over 50 measured formation enthalpies by 0.07 to 0.08 eV per atom and 147 volumes by 2.2% on average."}, "notes": ["DFT took every step of the relaxation. No distortion of lower symmetry was looked for, except any that an order of spins or orbitals brings, so the crystal may be unstable against one.", "The values with spin–orbit coupling rest on a further run, with no atom moved and the spins started along c. All the others leave it out. With Pa to Cm we haven't tested the coupling's effect on the formation energy against measurement, and it can differ much between functionals and between programs.", "The hull is built from a list of measured and predicted phases of these elements, in the same method. Most of those were relaxed by a learned potential and then loosely by DFT, which in a few left the potential's cell as it was.", "In our tests the cohesive energies of 22 transition metals missed by 0.4 eV per atom on average, and a compound carries its elements' errors in proportion.", "In our tests the cohesive energies of Th to Cm missed by up to 1 eV per atom.", "The density takes Am's mass number as 243.", "The states at the Fermi level are averaged over about 0.1 eV.", "A label such as Am1 counts that element's sites, in the structure's order.", "Our list of phases has no other structure of this formula, so none was compared.", "Nearly all the compounds of Am from which the hull is built are copies of like elements' compounds, so a missing competing phase is likelier than usual.", "A partly filled 5f shell has several states in r²SCAN, and a calculation can end in one that is up to 0.1 eV per atom above the lowest, with another gap and another ranking of the magnetic orders. In our tests against measurement, r²SCAN bound trivalent americium too weakly, by about 0.8 eV for each Am atom, and tetravalent by 0.4. So it can make americium divalent where it really isn't.", "The moments on americium are the spins alone, without the orbital moment, which opposes the spin and is usually as large or larger. The real moments on americium, and their order, may be quite different, or they may vanish.", "Americium has no stable isotope, so this crystal is radioactive.", "r²SCAN can give a metal moments that are too large, or that the real one lacks, and can choose the wrong order."], "caution": "Some of these results are doubtful; see the notes after them.", "structure": {"cell": {"a": 3.787, "b": 19.206, "c": 5.423}, "sites": [["Y", "2a", 0, 0, 0], ["Am", "4d", 0, 0.1991, 0.0505], ["Am", "4d", 0, 0.3954, 0.0552], ["O", "2b", 0, 0.5, 0.2878], ["O", "4d", 0, 0.0824, 0.3039], ["O", "4d", 0, 0.1055, 0.7989], ["O", "4d", 0, 0.2957, 0.3016], ["O", "4d", 0, 0.3042, 0.8013]], "relaxed_in": "r²SCAN", "before_relaxation": {"source": "a guess, made by putting other elements into another crystal's structure, with its cell estimated from like compounds, by learned potentials and a fit to DFT's volumes", "space_group": "Imm2", "cell": {"a": 3.777, "b": 19.318, "c": 5.464}, "sites": [["Y", "2a", 0, 0, 0], ["Am", "4d", 0, 0.1988, 0.0509], ["Am", "4d", 0, 0.395, 0.0593], ["O", "2b", 0, 0.5, 0.2915], ["O", "4d", 0, 0.0818, 0.3028], ["O", "4d", 0, 0.1041, 0.7981], ["O", "4d", 0, 0.2977, 0.3017], ["O", "4d", 0, 0.3039, 0.8036]]}}, "values": {"formation_energy_eV_per_atom": -3.233, "energy_above_hull_meV_per_atom": 45, "cohesive_energy_eV_per_atom": 6.01, "band_gap_eV": 0.0, "states_at_fermi_level_per_eV_per_atom": 0.58, "unenhanced_sommerfeld_coefficient_mJ_per_K2_per_mol_of_atoms": 1.36, "density_g_per_cm3": 10.15, "volume_Å3_per_atom": 14.09, "magnetic_order": "ferromagnetic", "kind_of_order_is_decided_in_this_method": false, "net_moment_μB_per_formula_unit": 21.0, "formation_energy_with_spin_orbit_eV_per_atom": -3.324, "band_gap_with_spin_orbit_eV": 0.0, "states_at_fermi_level_with_spin_orbit_per_eV_per_atom": 0.62, "dimensions_of_bonding": 3, "is_polar": true, "nearest_neighbours_Å": {"Y–O": 2.22, "Am–O": 2.23}, "neighbours": {"Y": "6 O (2 at 2.22, 2 at 2.29 and 2 at 2.30 Å)", "Am1": "8 O at 2.26 to 2.63 Å [AmO₈ cube]", "Am2": "7 O at 2.23 to 2.37 Å", "O1": "2 Y at 2.22 Å and 2 Am at 2.37 Å", "O2": "1 Y at 2.29 Å and 3 Am (2 at 2.37 and 1 at 2.63 Å)", "O3": "3 Am (1 at 2.26 and 2 at 2.31 Å) and 1 Y at 2.30 Å", "O4 and O5": "4 Am at 2.23 to 2.43 Å"}, "shortest_distances_of_other_pairs_Å": {"Y–Am": 3.67, "Am–Am": 3.75, "Y–Y": 3.79}, "lowest_mixture_of_other_formulas": [{"formula": "Am11O20", "space_group": "P-1", "share_of_atoms": 0.554, "formation_energy_eV_per_atom": -3.176, "structure_is_by_analogy": true}, {"formula": "AmO2", "space_group": "Fm-3m", "share_of_atoms": 0.268, "formation_energy_eV_per_atom": -3.092}, {"formula": "Y2O3", "space_group": "Ia-3", "share_of_atoms": 0.179, "formation_energy_eV_per_atom": -3.871, "structure_is_from": "the Materials Project"}], "energy_above_that_mixture_meV_per_atom": 45}, "notes_on_the_results": {"notes": ["Through its 6 O, Y shares edges with 6 Am, and corners with 2 Y (Y–O–Y 117°) and 4 Am. Through its 8 O, Am1 shares edges with 1 Y and 11 Am. Through its 7 O, Am2 shares edges with 2 Y and 7 Am, and corners with 2 Y and 1 Am.", "The formation energy is relative to hcp Y (ferromagnetic in r²SCAN, unlike the real metal; the moments lower that metal by about 40 meV per Y atom), distorted double hcp Am (antiferromagnetic in r²SCAN, unlike the real metal) and O₂ molecules.", "The relaxed crystal is itself among the listed phases, one built by analogy with a form of Ce₄YO₉.", "The magnetic order is undecided, since the lowest states are too close to rank with confidence.", "r²SCAN puts the filled 5f levels of americium too high and the empty ones too low, which can close a gap, and then makes its magnetic order unreliable. Such salts are usually insulators, so the real crystal may well have a gap."]}, "run_times": {"relaxation_and_ground_state": ["r²SCAN single point, 8 runs (14 atoms, spin-polarised): from 99 s to 3.1 min (both of those: 96 k-points, light settings) on 4 vCPUs (Intel Xeon), summing to 18 min.", "r²SCAN single point, 17 runs (spin-polarised): from 14 s (28 atoms, 60 k-points, light settings) to 4.2 min (56 atoms, 24 k-points, light settings) on 16 vCPUs, summing to 25 min.", "r²SCAN relaxation, 2 runs (spin-polarised, 8 steps): 5.0 min (14 atoms, 240 k-points) and 9.0 min (28 atoms, 120 k-points) on 16 vCPUs (Intel Xeon).", "r²SCAN single point with band energies, 2 runs (14 atoms, 480 k-points, spin-polarised): 51 s (bands at 45 k-points) and 69 s (bands at 206 k-points) on 16 vCPUs (AMD EPYC).", "r²SCAN single point with density of states (14 atoms, 120 k-points, 960-point k-mesh for the density of states, spin-polarised): 1.7 min on 16 vCPUs (Intel Xeon).", "r²SCAN+SOC single point with density of states (14 atoms, 120 k-points, 960-point k-mesh for the density of states): 13 min on 16 vCPUs (Intel Xeon).", "Together these used 16 vCPU-hours."]}}